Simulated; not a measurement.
{"formula": "ZnCoCr4O8", "space_group": "F-43m", "property": "surface energy and band edges", "of": {"face": "(1 0 0)", "terminations": ["half a plane of Zn, with 2 O at 0.95 Å beneath it as cut", "half a plane of Zn, with 2 O at 0.93 Å beneath it as cut"]}, "method": {"name": "r²SCAN+U (U = 2.3 eV on Co and 1 eV on Cr) on a slab", "program": "dft", "known_error": "Magnets with a gap are untested, and on ten faces of other crystals ionisation energies were on average 0.8 eV too low in r²SCAN and 0.4 eV off in HSE06, and up to 1.7 and 1.1 too low. No slab in those tests had a U."}, "notes": ["The slab was started in the crystal's magnetic order, and no other was tried at the face.", "The band edges are the crystal's own, and leave out the face's states in the gap, which either side may hold.", "The moments are sizes, for each element's outermost atoms, however deep those lie. Each is within a sphere whose radius is about 0.4 of its atom's shortest bond, so a change in that bond at the face changes the value by that alone.", "The cut leaves half of one plane on each side, and a face that ends in a whole plane can have very different values.", "The cut breaks 11.5 Cr–O (1.99 Å) and 5.7 Zn–O (1.97 Å) bonds per nm², for the two new faces together.", "The slab's two sides differ, so its energy and stress are their means, and any pair of numbers is in the order of the terminations.", "In the slab's middle, the orbitals that have a U started from the crystal's own filling. Near its faces they went on from a thinner slab's, which had started from that too. The free atoms were slightly shaken. The outer ions' other fillings weren't searched, and one may lie lower.", "The slab is bare and stoichiometric. A learned potential (PET-OMat) chose its cut and starting positions, from which r²SCAN+U relaxed it, with its middle held. A reconstruction may have been missed.", "The remaining notes are on the crystal's structure and ground state.", "In our tests on oxides, the gap in r²SCAN with a U missed measured ones by 0.5 eV on average, and was about as often too wide as too narrow.", "r²SCAN+U can choose the wrong magnetic order, or give one to a crystal that really has none."], "caution": "Some of these results are doubtful; see the notes after them.", "structure": {"cell": {"a": 8.339}, "sites": [["Zn", "4a", 0, 0, 0], ["Co", "4c", 0.25, 0.25, 0.25], ["Cr", "16e", 0.625, 0.625, 0.625], ["O", "16e", 0.3867, 0.3867, 0.3867], ["O", "16e", 0.8639, 0.8639, 0.8639]], "relaxed_in": "r²SCAN+U (U = 2.3 eV on Co and 1 eV on Cr)", "starting_structure": "a calculated one from the Materials Project", "slab": {"atoms": 140, "thickness_A": 20.8, "surface_cell": {"a": 5.92, "b": 11.79, "gamma": 90.0}}}, "values": {"mean_surface_energy_J_per_m2": 1.77, "ionisation_energy_eV": [5.17, 5.29], "electron_affinity_eV": [2.26, 2.39], "filled_surface_states_above_valence_top_eV": 0.62, "empty_surface_states_below_conduction_bottom_eV": 0.44, "mean_tensile_surface_stress_averaged_over_directions_N_per_m": -0.7, "outer_atoms_move_out_from_slab_middle_A": [{"Zn": -0.68}, {"Zn": -0.7}], "moment_within_spheres_of_topmost_atoms_μB": [{"Cr": 2.33, "Co": 2.46}, {"Cr": 2.31, "Co": 2.46}], "their_moment_within_spheres_in_the_crystal_μB": [{"Cr": 2.44, "Co": 2.49}, {"Cr": 2.42, "Co": 2.49}]}, "ground_state": {"method": "r²SCAN+U", "program": "dft", "energy_above_hull_meV_per_atom": 1, "magnetic_order": "antiferromagnetic", "kind_of_order_is_decided_in_this_method": false}, "notes_on_the_results": {"notes": ["Those differ slightly, which adds to the error of any difference between the runs, and can by itself fail a check.", "A calculation of the band edges in HSE06 failed, since the slab's spins changed in one of its runs.", "Another cut of this face gives 1.7 J/m², as the mean of its two sides.", "The remaining notes are on the crystal's structure and ground state.", "The magnetic order is undecided, since the lowest states are too close to rank with confidence.", "The gap depends on the order: in r²SCAN+U and on the same k-points, another state, with a net moment of 3.0 μB per formula unit, has a gap that is 0.35 eV narrower.", "In its magnetic order, a distortion strains the crystal by up to 0.5% and shifts atoms by up to 0.02 Å, which is averaged out in the structure that is given."]}, "run_times": {"this_property": ["The learned potential PET-OMat, first guess at the structure, which DFT may not use (28 atoms): 9 s on 4 vCPUs (AMD EPYC).", "The learned potential PET-OMat, screening and relaxations of candidate slabs, 8 runs: from 11 s (at most 96 atoms) to 3.6 min (at most 200 atoms, 3 faces) on 16 vCPUs, summing to 13 min.", "r²SCAN+U single point, 31 runs (spin-polarised): from 12 s (28 atoms, 48 k-points) to 13 min (168 atoms, 9 k-points, cell with vacuum) on 16 vCPUs, summing to 2.0 h.", "r²SCAN+U single point, 10 runs (spin-polarised, cell with vacuum): from 22 min (112 atoms, 60 k-points) to 3.2 h (252 atoms, 24 k-points) on 32 vCPUs, summing to 9.1 h.", "r²SCAN+U relaxation in a fixed cell, 9 runs (spin-polarised): from 49 s (28 atoms, 48 k-points, 5 steps) to 25 min (84 atoms, 6 k-points, cell with vacuum, 22 steps) on 16 vCPUs, summing to 88 min.", "r²SCAN+U relaxation in a fixed cell, 2 runs (168 atoms, 9 k-points, spin-polarised, cell with vacuum, 7 steps): 13 to 22 min each on 32 vCPUs.", "r²SCAN+U single point with band energies, 4 runs (spin-polarised, cell with vacuum): from 8.1 min (140 atoms, 8 k-points, bands at 22 k-points) to 25 min (168 atoms, 9 k-points, bands at 14 k-points) on 16 vCPUs, summing to 63 min.", "r²SCAN+U single point with band energies (28 atoms, 24 k-points, bands at 1 k-point, spin-polarised): 54 s on 4 vCPUs (Intel Xeon).", "HSE06 single point with band energies (28 atoms, 24 k-points, bands at 2 k-points, spin-polarised): 60 s on 16 vCPUs (AMD EPYC).", "HSE06 single point, 4 runs (spin-polarised, cell with vacuum): from 2.6 h (84 atoms, 6 k-points) to 14 h (112 atoms, 4 k-points) on 32 vCPUs, summing to 29 h.", "HSE06 single point, with its SCF unconverged, 3 runs (spin-polarised, cell with vacuum): from 14 min (84 atoms, 6 k-points) to 48 min (112 atoms, 4 k-points) on 32 vCPUs, summing to 1.7 h.", "r²SCAN+U single point, with its SCF unconverged (84 atoms, 16 k-points, spin-polarised, cell with vacuum): 2.5 h on 16 vCPUs (AMD EPYC).", "r²SCAN+U single point, with its SCF unconverged (84 atoms, 100 k-points, spin-polarised, cell with vacuum): 15 h on 32 vCPUs (Intel Xeon).", "r²SCAN+U single point, out of memory (84 atoms, 16 k-points, spin-polarised, cell with vacuum): 10 s on 16 vCPUs (Intel Xeon).", "r²SCAN+U single point, out of memory (84 atoms, 100 k-points, spin-polarised, cell with vacuum): 19 s on 32 vCPUs (Intel Xeon).", "r²SCAN+U single point (84 atoms, 16 k-points, spin-polarised, cell with vacuum): 87 min on 16 vCPUs (Intel Xeon).", "r²SCAN+U single point (84 atoms, 100 k-points, spin-polarised, cell with vacuum): 3.6 h on 32 vCPUs (Intel Xeon).", "r²SCAN+U single point, unfinished (252 atoms, 24 k-points, spin-polarised, cell with vacuum): 2.6 h on 32 vCPUs (AMD EPYC).", "Together these used 2116 vCPU-hours.", "These runs were for 12 cuts of its faces together."]}}